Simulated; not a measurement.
{"formula": "RbCuO", "space_group": "I4/mmm", "property": "electric field gradients and quadrupole couplings", "method": {"name": "r²SCAN", "program": "dft", "known_error": "In our tests on 74 crystals, 83 quadrupole couplings of various elements lay typically 10% from the measured ones, and within 25% four times in five, though small ones can be far off."}, "notes": ["The gradients are for atoms at rest. Vzz is the tensor's principal value of largest size. A coupling is the size of eQVzz/h, for the isotope's tabulated quadrupole moment Q (Stone, IAEA, INDC(NDS)-0833, 2021).", "The remaining notes are on the crystal's structure and ground state.", "r²SCAN puts Cu's and Ag's filled d levels too high, so such a compound's gap is typically 0.8 to 1.5 eV too narrow, and can close."], "values": {"sites": {"Rb": {"Vzz_1e21_V_per_m2": 6.44, "asymmetry": 0.8, "isotope": "87Rb", "quadrupole_coupling_size_MHz": 20.8, "highest_NQR_line_MHz": 11.4}, "Cu": {"Vzz_1e21_V_per_m2": -9.22, "asymmetry": 0.08, "Vzz_axis": "at right angles to c (towards a neighbouring O)", "isotope": "63Cu", "quadrupole_coupling_size_MHz": 49.1, "highest_NQR_line_MHz": 24.6}, "O": {"Vzz_1e21_V_per_m2": -5.82, "asymmetry": 0.14, "isotope": "17O", "quadrupole_coupling_size_MHz": 3.61, "highest_NQR_line_MHz": 1.08}}}, "structure": {"cell": {"a": 9.477, "c": 5.822}, "sites": [["Rb", "8i", 0.3047, 0, 0], ["Cu", "8h", 0.3645, 0.3645, 0], ["O", "8j", 0.2286, 0.5, 0]], "relaxed_in": "r²SCAN", "starting_structure": "a measured one from the Crystallography Open Database"}, "ground_state": {"method": "r²SCAN", "program": "dft", "energy_above_hull_meV_per_atom": 0, "magnetic_order": "none"}, "notes_on_the_results": {"notes": ["Among the atoms of Cu, Vzz lies along 2 different directions.", "By Löwdin's projections, Cu's d orbitals hold 9.63 electrons, and dxy + dx²−y² − (dxz + dyz)/2 − dz² is +0.34, with z along the axis of Vzz. These counts move charge from anions to cations, so they compare only between sites with like neighbours, and to about 0.03 electron. A positive imbalance makes Vzz more positive, but uneven p orbitals, which aren't counted, often outweigh it."]}, "run_times": {"this_property": ["r²SCAN single point with electric field gradients (12 atoms, 160 k-points): 21 s on 4 vCPUs (AMD EPYC).", "r²SCAN single point (12 atoms, 160 k-points): 20 s on 4 vCPUs (AMD EPYC).", "Together these used 2.7 vCPU-minutes."]}}